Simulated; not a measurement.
{"formula": "EuMn2As2", "space_group": "P-3m1", "property": "magnetic moments under pressure", "method": {"name": "r²SCAN, from cells of slightly less and more volume with the shape and atoms relaxed, at 0 K", "program": "dft", "known_error": "In our tests of r²SCAN on three strongly magnetic metals, the net moment's fall with pressure was within 12% of the measured one in two of them, but three times too small in YFe₂, and in 29 crystals whose d ln m/d ln V was 1 or more, another meta-GGA found no magnetic order in half, and typically differed by a factor of two in the rest."}, "notes": ["r²SCAN can give V, Cr or Mn moments that are too large, or that the real metal lacks, and may then make it far too soft. In one test, on ten metals in which a third or more of the atoms were of those elements and had at least 1 μB, three bulk moduli were 24 to 43% below the measured ones, and the rest within 18%.", "The remaining notes are on the crystal's structure and ground state.", "r²SCAN can make the volume of a compound of divalent Eu 5% too small.", "r²SCAN can give a metal moments that are too large, or that the real one lacks, and can choose the wrong order.", "r²SCAN's large moments on Mn made several metals' volumes over 5% too large in our tests."], "caution": "The crystal's structure or ground state is in some doubt; see the notes after the results.", "structure": {"cell": {"a": 4.256, "c": 7.079}, "sites": [["Eu", "1a", 0, 0, 0], ["Mn", "2d", "1/3", "2/3", 0.3804], ["As", "2d", "1/3", "2/3", 0.7361]], "relaxed_in": "r²SCAN", "starting_structure": "a calculated one from the Materials Project"}, "values": {"log_moment_slope_with_log_volume": 0.22, "hydrostatic_bulk_modulus_GPa": 56.5}, "ground_state": {"method": "r²SCAN", "program": "dft", "energy_above_hull_meV_per_atom": 0, "magnetic_order": "ferrimagnetic", "kind_of_order_is_decided_in_this_method": false}, "notes_on_the_results": {"notes": ["With 2% less and more volume (steps of 0.02 in ln V), and the shape and atoms relaxed, in the same magnetic order, the pressure changes by +1.18 and −1.09 GPa, which is a bulk modulus of 56.5 GPa. Each 1% of volume changes a by 0.32% and c by 0.36%.", "The integral of the spin density's size, which is 3.21 μB per atom, changes by −0.44% when squeezed and by +0.42% when stretched, so d ln m/d ln V is 0.22. The net moment changes by −0.004 and +0.002 μB per formula unit.", "The remaining notes are on the crystal's structure and ground state.", "The magnetic order is undecided, since the lowest states are too close to rank with confidence.", "In its magnetic order, a distortion shifts atoms by up to 0.02 Å, which is averaged out in the structure that is given.", "r²SCAN puts europium's filled 4f states too high, which often closes a gap, and then makes its magnetic order unreliable. In that functional the crystal's electrons nearly fill whole bands, so the real one may well be a semiconductor."]}, "run_times": {"this_property": ["r²SCAN relaxation in a fixed cell, 5 runs (5 atoms, 972 k-points, spin-polarised): from 10 s (1 step) to 32 s (4 steps) on 16 vCPUs, summing to 98 s."]}}